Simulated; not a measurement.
{"reaction": "La(NMe2)3 + NH3 → La(NH2)(NMe2)2 + HNMe2", "what": "Exchange of NMe2 in tris(dimethylamido)lanthanum with NH3, in the gas", "ligands": {"NMe2": "dimethylamido", "NH2": "amido"}, "about": "Each species is calculated as one uncharged molecule in vacuum, in its lowest form found, whatever its form in a real solid, liquid or vapour. Molecules are chosen to fill series, and some have never been made.", "series": ["Exchange of NMe2 in M(NMe2)3 with NH3, in the gas", "Exchange of X in LaX3 with NH3, in the gas"], "method": {"program": "Our DFT code, in Gaussian basis sets, with all electrons and scalar relativity (X2C).", "structures": "Shapes, conformers and spins were searched with the learned potential OrbMol-v2. The lowest few of each spin were then relaxed in PBE0-D3(BJ), which also gave the harmonic vibrations. That used x2c-TZVPPall on C and H, and the energies' basis on other atoms.", "energies": "Single points on those structures, each with a search for lower electronic states, in x2c-TZVPPall (quadruple zeta from K on) with added diffuse functions, and with no counterpoise correction. Open shells are unrestricted, and so is a singlet where that lowers it. Each species has the spin that is lowest in ωB97M-V, which is the main method. ωB97M(2) is a double hybrid.", "CCSD(T)": "On restricted Hartree–Fock orbitals, in x2c-TZVPPall, plus MP2's change on going to x2c-QZVPPall with added diffuse functions. Hf to Hg instead have cc-pwCVTZ-PP and cc-pwCVQZ-PP, with core potentials. The valence is correlated, with any shells just under it, and the rest is frozen. It isn't extrapolated to a complete basis.", "ωB97M-V in PySCF": "A repeat in a second code, PySCF, on the same structures, in def2-TZVPPD, which has core potentials beyond Kr and otherwise no relativity.", "thermal_terms": "An ideal gas at 1 bar, of rigid rotors with PBE0-D3(BJ)'s unscaled harmonic vibrations. The entropy of modes under about 100 cm⁻¹ is damped by Grimme's formula. Only one conformer counts, so entropies and free energies of floppy molecules are rough. All the methods share these terms, and the spin–orbit shift.", "charges_and_bond_orders": "Intrinsic charges and spin populations come from our DFT code's own form of intrinsic atomic orbitals, and bond orders are Wiberg–Mayer indices in similar orbitals.", "spin_orbit_coupling": "Its shift is that of self-consistent two-component PBE0, in a triple-zeta basis with spin–orbit core potentials on heavy atoms. A light degenerate radical has its first-order lowering instead, and a free F, Cl or Br atom has its hydride's shift plus that lowering (an atom's from our DFT code's built-in PBE atom)."}, "check_against_measurements": "This reaction counts as unchecked, as the check had too few cases like it. On 30 measured exchange enthalpies (nearly all the mean, per ligand, of replacing all of a centre's halides, methyls or hydrides with HF or water), ωB97M-V is off by a mean of 5 kJ/mol (11%), and passes the marks that were set beforehand.", "check_of_the_search": "Of 139 random reactions that were searched again, with 2.5 times the effort and other random starts, 0 of 263 species and 2 of 32 saddles came out over 4 kJ/mol lower. The largest fall in a barrier was 41 kJ/mol (13%). The reaction enthalpies moved by a mean of 0.1 kJ/mol (0.04%). That leaves out 1 whose repeat hadn't ended.", "products_less_reactants": {"enthalpy_at_298_K_kJ_per_mol": {"ωB97M-V": 0.3, "PBE0-D3(BJ)": 4.6, "r²SCAN-D4": 4.4, "ωB97M(2)": 2.7, "CCSD(T)": 4.7, "ωB97M-V in PySCF": -1.5}, "agreement": "The 6 values leave its sign open, as at least one is within 4 kJ/mol of zero. They span 6 kJ/mol.", "its_parts_kJ_per_mol": {"ωB97M-V electronic energy": -0.5, "spin–orbit shift": 0.0, "PBE0-D3(BJ) zero-point energy": 3.9, "heating to 298 K": -3.1}, "PBE0-D3(BJ)_entropy_at_298_K_J_per_mol_K": 27, "ωB97M-V_Gibbs_energy_at_1_bar_kJ_per_mol": {"298 K": -8, "500 K": -15, "700 K": -22}, "D3(BJ)_dispersion's_part_of_PBE0's_value_kJ_per_mol": 7.3}, "barrier": {"path": "One step, in the reactant's spin, in which one molecule of the co-reactant binds to the centre, and passes a hydrogen to the leaving ligand's donor atom. No other mechanism was searched, and one may be faster. Any complex of the two reactants isn't calculated here. Where a Lewis acid meets a base such as NH3 or H2O, the barrier from their complex can be higher by 100 kJ/mol or more.", "search": "It's the lowest found in 32 tries with the learned potential OrbMol-v2, refined in PBE0-D3(BJ). Only the potential's own saddle, which lies close by, was followed downhill to both sides.", "check_against_measurements": "This kind of step is unchecked, as the check had no such case. A check on 9 measured activation energies (of β-hydride elimination from alkyls of B, Al and Ga, and of the decay of SiH4, Si2H6 and GeH4) missed its marks, as only 5 gave a saddle in PBE0. With ωB97M-V added for such saddles, 9 of the same cases give one, and ωB97M-V is off by a mean of 10 kJ/mol (6.3%), and most on Si2H6, whose saddle lies under its products. Its changes between like molecules are 83% off, and too few are clear for a verdict.", "notes": ["The saddle lies below the separate reactants, which first bind to each other.", "In enthalpy the saddle lies below the separate products, so parting those takes more than this barrier."], "from_the_separate_reactants_to_the_saddle_without_tunnelling": {"enthalpy_at_298_K_kJ_per_mol": {"ωB97M-V": -35.2, "PBE0-D3(BJ)": -41.9, "r²SCAN-D4": -41.1, "ωB97M(2)": -35.1, "CCSD(T)": -36.6, "ωB97M-V in PySCF": -42.7}, "agreement": "The 6 values agree on its sign. They span 8 kJ/mol, or 22% of ωB97M-V's.", "its_parts_kJ_per_mol": {"ωB97M-V electronic energy": -26.8, "spin–orbit shift": 0.1, "PBE0-D3(BJ) zero-point energy": -5.1, "heating to 298 K": -3.4}, "PBE0-D3(BJ)_entropy_at_298_K_J_per_mol_K": -142, "ωB97M-V_Gibbs_energy_at_1_bar_kJ_per_mol": {"298 K": 7, "500 K": 37, "700 K": 66}, "D3(BJ)_dispersion's_part_of_PBE0's_value_kJ_per_mol": -11.6}, "saddle_in_PBE0-D3(BJ)": {"imaginary_wavenumber_cm⁻¹": 1218, "breaking": [{"bond": "N–H", "length_Å": 1.278, "order": 0.47}, {"bond": "La–N", "length_Å": 2.507, "order": 0.46}], "forming": [{"bond": "N–H", "length_Å": 1.35, "order": 0.38}, {"bond": "La–N", "length_Å": 2.55, "order": 0.46}], "moving_hydrogen's_intrinsic_charge_e": 0.29, "centre's_intrinsic_charge_e": 1.17, "atoms_Å": "La 0.000 0.000 0.000; C -2.475 2.086 -0.932; N -1.953 1.146 0.018; C -2.852 0.926 1.115; H -2.663 3.078 -0.490; H -3.428 1.754 -1.377; H -1.771 2.234 -1.760; H -2.425 0.209 1.833; H -3.823 0.511 0.799; H -3.068 1.844 1.684; C 0.475 -3.447 -0.266; N -0.357 -2.454 0.367; C -1.650 -2.989 0.716; H 1.463 -3.034 -0.495; H 0.050 -3.806 -1.214; H 0.632 -4.333 0.370; H -1.578 -3.856 1.392; H -2.257 -2.233 1.224; H -2.218 -3.318 -0.166; C 2.805 -0.291 -1.510; N 1.547 0.394 -1.605; C 1.476 1.239 -2.764; H 3.664 0.396 -1.438; H 2.838 -0.924 -0.610; H 3.000 -0.955 -2.368; H 2.249 2.024 -2.766; H 0.505 1.747 -2.815; H 1.594 0.678 -3.705; N 0.791 -1.039 2.190; H 0.257 -1.934 1.452; H 1.755 -1.261 2.409; H 0.313 -0.951 3.078"}}, "rates": {"method": "Transition-state theory for this one path, with no tunnelling or recrossing, for a free precursor molecule in 100 Pa of the co-reactant. It's capped where the step or its reverse would outrun the collisions of hard spheres 5 Å across. Where the two bind by over about 90 kJ/mol, most of the precursor can be held as their complex, and reacts more slowly than this. It's the forward rate alone, in the high-pressure limit, so a small molecule at a reactor's pressure can be far slower, and a surface far faster. The rates aren't checked against measurements, and an error of 10 kJ/mol changes one 8-fold at 300 °C. The methods share their entropies, whose error can be tenfold too, and isn't in the spread.", "200 °C": {"log10_of_the_rate_per_s": {"ωB97M-V": 6.3, "PBE0-D3(BJ)": 7.0, "r²SCAN-D4": 7.0, "ωB97M(2)": 6.3, "CCSD(T)": 6.5}, "spread_across_methods_in_powers_of_ten": 0.6, "at the cap that the reactants' meeting sets": ["PBE0-D3(BJ)", "r²SCAN-D4"], "in_ωB97M-V": {"set_by": "the saddle", "ΔH_kJ_per_mol": -34, "log10_of_the_prefactor_of_exp(−ΔH/RT)_per_s": 2.6}}, "300 °C": {"log10_of_the_rate_per_s": {"ωB97M-V": 5.7, "PBE0-D3(BJ)": 6.3, "r²SCAN-D4": 6.3, "ωB97M(2)": 5.7, "CCSD(T)": 5.9}, "spread_across_methods_in_powers_of_ten": 0.6, "in_ωB97M-V": {"set_by": "the saddle", "ΔH_kJ_per_mol": -33, "log10_of_the_prefactor_of_exp(−ΔH/RT)_per_s": 2.7}}, "400 °C": {"log10_of_the_rate_per_s": {"ωB97M-V": 5.3, "PBE0-D3(BJ)": 5.8, "r²SCAN-D4": 5.8, "ωB97M(2)": 5.3, "CCSD(T)": 5.4}, "spread_across_methods_in_powers_of_ten": 0.5, "in_ωB97M-V": {"set_by": "the saddle", "ΔH_kJ_per_mol": -32, "log10_of_the_prefactor_of_exp(−ΔH/RT)_per_s": 2.8}}}, "species": [{"species": "La(NMe2)3", "name": "tris(dimethylamido)lanthanum", "formula": "C6H18LaN3", "spin": "singlet", "starts_relaxed": {"by the learned potential": 32, "by DFT, until clearly higher": 1}, "in_PBE0-D3(BJ)": {"bonds_to_the_centre": [{"ligand": "NMe2", "count": 3, "distances_Å": {"La–N": 2.275}, "bond_order": 0.96, "relaxed_force_constant_N_per_m": 180, "ligand's_intrinsic_charge_e": -0.37}], "angles_degrees": {"N–La–N": [120]}, "centre's_charge_e": {"intrinsic": 1.1, "Bader": 1.99}, "dipole_moment_D": 0.38, "highest_filled_level_eV": -5.25, "orbital_gap_eV": 4.17, "zero_point_energy_kJ_per_mol": 631.4, "entropy_at_298_K_J_per_mol_K": 539, "strongest_harmonic_infrared_bands_[cm⁻¹,km/mol]": [[962, 436], [1216, 183], [2938, 1014], [2961, 390], [3026, 212]], "atoms_Å": "La 0.000 0.000 0.000; C -1.720 2.699 -0.006; N -1.721 1.378 0.560; C -2.862 1.179 1.409; H -1.675 3.493 0.757; H -2.613 2.901 -0.620; H -0.850 2.845 -0.663; H -2.856 0.175 1.847; H -3.817 1.290 0.869; H -2.893 1.894 2.247; C 1.070 -3.141 0.742; N 0.052 -2.129 0.800; C -1.113 -2.602 1.497; H 1.959 -2.774 0.220; H 0.734 -4.048 0.212; H 1.397 -3.467 1.743; H -0.902 -2.887 2.541; H -1.892 -1.828 1.533; H -1.569 -3.483 1.016; C 2.811 -0.111 -1.528; N 1.773 0.816 -1.170; C 2.072 2.139 -1.643; H 3.790 0.153 -1.096; H 2.574 -1.124 -1.174; H 2.958 -0.187 -2.618; H 3.017 2.529 -1.230; H 1.285 2.845 -1.360; H 2.169 2.184 -2.740"}}, {"species": "NH3", "name": "ammonia", "formula": "H3N", "smiles": "N", "spin": "singlet"}, {"species": "La(NH2)(NMe2)2", "name": "amidobis(dimethylamido)lanthanum", "formula": "C4H14LaN3", "spin": "singlet", "starts_relaxed": {"by the learned potential": 32, "by DFT, until clearly higher": 2}, "in_PBE0-D3(BJ)": {"bonds_to_the_centre": [{"ligand": "NH2", "count": 1, "distances_Å": {"La–N": 2.285}, "bond_order": 1.04, "relaxed_force_constant_N_per_m": 184, "ligand's_intrinsic_charge_e": -0.41}, {"ligand": "NMe2", "count": 2, "distances_Å": {"La–N": 2.267}, "bond_order": 0.97, "relaxed_force_constant_N_per_m": 185, "ligand's_intrinsic_charge_e": -0.37}], "angles_degrees": {"N–La–N": [119, 122]}, "centre's_charge_e": {"intrinsic": 1.14, "Bader": 2.02}, "dipole_moment_D": 0.09, "highest_filled_level_eV": -5.39, "orbital_gap_eV": 4.32, "zero_point_energy_kJ_per_mol": 482.9, "entropy_at_298_K_J_per_mol_K": 487, "strongest_harmonic_infrared_bands_[cm⁻¹,km/mol]": [[473, 358], [485, 125], [962, 254], [2938, 548], [2964, 258]], "atoms_Å": "La 0.000 0.000 0.000; N 2.201 0.161 -0.591; H 2.579 0.542 -1.451; H 3.005 -0.133 -0.046; C -1.834 -1.103 2.580; N -0.532 -0.906 2.009; C 0.515 -1.365 2.880; H -2.616 -0.744 1.900; H -1.966 -0.563 3.533; H -2.051 -2.163 2.787; H 0.442 -2.442 3.105; H 1.501 -1.204 2.423; H 0.525 -0.839 3.849; C -1.184 1.322 -2.698; N -1.581 0.756 -1.438; C -3.007 0.755 -1.274; H -1.504 2.371 -2.815; H -1.589 0.770 -3.561; H -0.090 1.312 -2.803; H -3.287 0.318 -0.308; H -3.439 1.769 -1.304; H -3.523 0.170 -2.052"}}, {"species": "HNMe2", "name": "dimethylamine", "formula": "C2H7N", "smiles": "CNC", "spin": "singlet"}], "run_times": ["search over shapes, conformers and spins, with the learned potential OrbMol-v2, 4 runs (4 to 28 atoms): 11 to 214 s each on 4 vCPUs (AMD EPYC).", "PBE0-D3(BJ) relaxations and vibrations, in our DFT code (28 atoms): 346 s on 16 vCPUs (AMD EPYC).", "single points in four functionals, with PBE0's charges and bond orders, in our DFT code, 2 runs (28 to 32 atoms): 206 to 241 s each on 16 vCPUs (AMD EPYC).", "PBE0-D3(BJ) relaxations and vibrations, in our DFT code, 2 runs (4 to 10 atoms): 7 to 17 s each on 4 vCPUs (AMD EPYC).", "single points in four functionals, with PBE0's charges and bond orders, in our DFT code, 2 runs (4 to 10 atoms): 15 to 28 s each on 4 vCPUs (AMD EPYC).", "PBE0-D3(BJ) relaxations and vibrations, in our DFT code (22 atoms): 715 s on 8 vCPUs (AMD EPYC).", "single points in four functionals, with PBE0's charges and bond orders, in our DFT code (22 atoms): 248 s on 8 vCPUs (AMD EPYC).", "PBE0 single points without and with spin–orbit coupling, in our DFT code, 2 runs (22 to 28 atoms): 17 to 27 s each on 8 vCPUs (AMD EPYC).", "CCSD(T) in a triple-zeta basis, and MP2 in a quadruple-zeta one, in our DFT code, 2 runs (28 to 32 atoms): 57 to 60 s each on one H200.", "PBE0 single points without and with spin–orbit coupling, in our DFT code, 2 runs (4 to 10 atoms): 3 to 4 s each on 4 vCPUs (AMD EPYC).", "CCSD(T) in a triple-zeta basis, and MP2 in a quadruple-zeta one, in our DFT code (4 atoms): 3 s on 4 vCPUs (AMD EPYC).", "CCSD(T) in a triple-zeta basis, and MP2 in a quadruple-zeta one, in our DFT code (22 atoms): 568 s on 32 vCPUs (AMD EPYC).", "CCSD(T) in a triple-zeta basis, and MP2 in a quadruple-zeta one, in our DFT code (10 atoms): 11 s on 8 vCPUs (AMD EPYC).", "search for the saddle point, with the learned potential OrbMol-v2 (32 atoms): 1,349 s on 4 vCPUs (AMD EPYC).", "PBE0-D3(BJ) saddle search and vibrations, in our DFT code (32 atoms): 370 s on 16 vCPUs (AMD EPYC).", "PBE0 single points without and with spin–orbit coupling, in our DFT code (32 atoms): 22 s on 16 vCPUs (AMD EPYC)."]}